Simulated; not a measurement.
{"formula": "La6SiSe3S2", "space_group": "C2/m", "property": "plasma frequency and Fermi velocity", "method": {"name": "r²SCAN+rVV10", "program": "The DFT code and BoltzTraP2 26.3.1", "known_error": "In our tests on 28 metals, its plasma frequencies missed the measured ones by 13% in the median and were mostly too high, most of all in the magnets Fe and FeSn, at 1.7 and 2.6 times the measured."}, "notes": ["BoltzTraP2 interpolated the bands from 10112 irreducible k-points. The sums over the Fermi surface are at 300 K, without spin–orbit coupling. The plasma frequency is Drude's, unscreened. All electrons are taken to have one mean free path λ, which isn't calculated. Correlations that make electrons heavier are left out."], "values": {"plasma_frequency_eV": 3.35, "rms_fermi_velocity_1e5_m_per_s": 5.27, "resistivity_times_mean_free_path_1e-16_ohm_m2": 24.4, "lowest_plasma_frequency_eV": 2.9, "highest_plasma_frequency_eV": 3.71, "resistivity_times_mean_free_path_along_best_axis_1e-16_ohm_m2": 20.6, "resistivity_times_mean_free_path_along_worst_axis_1e-16_ohm_m2": 30.7}, "structure": {"cell": {"a": 18.692, "b": 4.268, "c": 8.563, "beta": 104.11}, "sites": [["La", "4i", 0.1633, 0, 0.0901], ["La", "4i", 0.1697, 0, 0.5742], ["La", "4i", 0.4968, 0, 0.7561], ["Si", "2a", 0, 0, 0], ["Se", "2c", 0, 0, 0.5], ["Se", "4i", 0.3333, 0, 0.1693], ["S", "4i", 0.332, 0, 0.6654]], "relaxed_in": "r²SCAN+rVV10", "starting_structure": "a calculated one from the Alexandria database"}, "ground_state": {"method": "r²SCAN+rVV10", "program": "dft", "energy_above_hull_meV_per_atom": 18, "magnetic_order": "none"}, "notes_on_the_results": {"notes": ["The plasma frequency is 3.71 eV along b, 3.41 at 29° from the normal to the ab plane and 2.90 at 8° from [10−1], with a root mean square of 3.35. On their own k-mesh, these sums have 0.43 states per eV and atom at the Fermi level.", "The resistivity times λ is 20.6 × 10⁻¹⁶ Ω m² along b, 24.0 at 29° from [101] and 30.7 at 12° from [10−1], with a harmonic mean of 24.4."]}, "run_times": {"this_property": ["r²SCAN+rVV10 single point with band energies, 19 runs (12 atoms, 135 k-points): from 16 s (bands at 69 k-points) to 77 s (bands at 1,445 k-points) on 16 vCPUs (AMD EPYC), summing to 16 min.", "BoltzTraP2, band interpolation and Boltzmann transport, 4 runs (12 atoms): from 3 s (5 bands, 69 irreducible k-points) to 7 s (6 bands, 1,217 irreducible k-points) on 4 vCPUs (AMD EPYC), summing to 18 s.", "BoltzTraP2, band interpolation and Boltzmann transport, 2 runs (12 atoms, 6 bands): 32 s (3,554 irreducible k-points) and 5.0 min (10,112 irreducible k-points) on 32 vCPUs.", "Together these used 7.2 vCPU-hours."]}}